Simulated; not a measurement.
{"formula": "LaAu6Al3", "space_group": "P1", "property": "relaxed structure and formation energy", "method": {"name": "r²SCAN", "program": "our DFT code", "known_error": "On alloys and other crystals with few anions or none in our tests, it missed measured formation enthalpies by 0.05 eV per atom and volumes by 1.5% on average. Its competing phases and elements may have used any of our builds. Put on one zero, their energies agreed within 0.13 meV per atom in nine of ten, but about one magnetic run in fifty ended in another state."}, "notes": ["DFT took every step of the relaxation. No distortion of lower symmetry was looked for, except any that an order of spins or orbitals brings, so the crystal may be unstable against one.", "The values with spin–orbit coupling rest on a further run, with no atom moved. All the others leave it out. In our tests on six compounds, our DFT code and VASP differed by 0.01 eV per atom on average in the coupling's effect on the formation energy.", "The hull is built from a list of measured and predicted phases of these elements, in the same method. Most of those were relaxed by a learned potential and then loosely by DFT, which in a few left the potential's cell as it was.", "In our tests the cohesive energies of 22 transition metals missed by 0.4 eV per atom on average, and a compound carries its elements' errors in proportion.", "The states at the Fermi level are averaged over about 0.1 eV.", "A label such as Au1 counts that element's sites, in the structure's order.", "The formation energy is relative to double hcp La, fcc Au and fcc Al.", "Our list of phases has no other structure of this formula, so none was compared."], "caution": "Some of these results are doubtful; see the notes after them.", "values": {"formation_energy_eV_per_atom": -0.538, "energy_above_hull_meV_per_atom": 46, "cohesive_energy_eV_per_atom": 4.06, "band_gap_eV": 0.0, "states_at_fermi_level_per_eV_per_atom": 0.3, "unenhanced_sommerfeld_coefficient_mJ_per_K2_per_mol_of_atoms": 0.72, "density_g_per_cm3": 11.9, "volume_Å3_per_atom": 19.56, "magnetic_order": "none", "formation_energy_with_spin_orbit_eV_per_atom": -0.557, "band_gap_with_spin_orbit_eV": 0.0, "states_at_fermi_level_with_spin_orbit_per_eV_per_atom": 0.31, "dimensions_of_bonding": 3, "is_polar": true, "nearest_neighbours_Å": {"Au–Al": 2.51, "La–Au": 3.06}, "neighbours": {"La": "11 Au at 3.06 to 3.79 Å and 6 Al at 3.43 to 3.88 Å", "Au1": "3 Al (1 at 2.67, 1 at 2.70 and 1 at 3.28 Å), 7 Au at 2.74 to 3.22 Å and 2 La at 3.53 and 3.54 Å", "Au2": "4 Al at 2.55 to 2.78 Å, 4 Au (2 at 2.89, 1 at 2.91 and 1 at 2.94 Å) and 2 La at 3.21 and 3.31 Å", "Au3": "2 Al at 2.58 and 2.73 Å, 4 Au at 2.91 to 3.06 Å and 2 La at 3.09 and 3.12 Å", "Au4": "3 Al (1 at 2.51, 1 at 2.52 and 1 at 2.91 Å), 5 Au at 2.74 to 3.04 Å and 1 La at 3.06 Å", "Au5": "4 Al at 2.55 to 2.71 Å, 4 Au (2 at 2.89, 1 at 2.99 and 1 at 3.08 Å) and 2 La at 3.43 and 3.47 Å", "Au6": "4 Al at 2.61 to 2.76 Å, 6 Au at 2.89 to 3.22 Å and 1 La at 3.52 Å", "Al1": "6 Au at 2.51 to 2.73 Å, 2 Al at 2.86 and 3.20 Å and 1 La at 3.43 Å", "Al2": "7 Au at 2.52 to 2.76 Å, 2 Al at 2.86 and 3.13 Å and 1 La at 3.82 Å", "Al3": "8 Au (6 at 2.55 to 2.91 and 2 at 3.28 to 3.58 Å), 2 Al at 3.13 and 3.20 Å and 1 La at 3.57 Å"}, "lowest_mixture_of_other_formulas": [{"formula": "Au7Al4", "space_group": "P2_1/m", "share_of_atoms": 0.412, "formation_energy_eV_per_atom": -0.349, "structure_is_from": "our own calculations"}, {"formula": "La2Au6Al3", "space_group": "R-3c", "share_of_atoms": 0.412, "formation_energy_eV_per_atom": -0.79, "structure_is_by_analogy": true}, {"formula": "La2Au9Al3", "space_group": "C2/c", "share_of_atoms": 0.175, "formation_energy_eV_per_atom": -0.654, "structure_is_from": "Alexandria"}], "energy_above_that_mixture_meV_per_atom": 46}, "structure": {"cell": {"a": 5.222, "b": 6.029, "c": 7.057, "alpha": 66.91, "beta": 77.78, "gamma": 74.6}, "sites": [["La", "1a", 0, 0, 0], ["Au", "1a", 0.0366, 0.0128, 0.4907], ["Au", "1a", 0.1577, 0.5462, 0.8399], ["Au", "1a", 0.5342, 0.1426, 0.7411], ["Au", "1a", 0.5761, 0.9848, 0.3748], ["Au", "1a", 0.7303, 0.4768, 0.1794], ["Au", "1a", 0.9196, 0.4979, 0.5273], ["Al", "1a", 0.2599, 0.3825, 0.2135], ["Al", "1a", 0.3901, 0.6056, 0.4624], ["Al", "1a", 0.6111, 0.678, 0.8087]], "relaxed_in": "r²SCAN", "before_relaxation": {"source": "a calculated one from the Alexandria database", "space_group": "P1", "cell": {"a": 5.263, "b": 6.095, "c": 7.091, "alpha": 66.93, "beta": 78.55, "gamma": 73.69}, "sites": [["La", "1a", 0, 0, 0], ["Au", "1a", 0.0249, 0.0106, 0.489], ["Au", "1a", 0.1436, 0.548, 0.8421], ["Au", "1a", 0.5237, 0.1399, 0.7397], ["Au", "1a", 0.5665, 0.978, 0.3653], ["Au", "1a", 0.7133, 0.4774, 0.1773], ["Au", "1a", 0.906, 0.4876, 0.5339], ["Al", "1a", 0.2433, 0.3819, 0.2172], ["Al", "1a", 0.3729, 0.6017, 0.4632], ["Al", "1a", 0.5951, 0.6786, 0.8038]]}}, "notes_on_the_results": {"notes": ["Started from a learned potential's guess instead, DFT relaxes the crystal into another form, which isn't clearly lower.", "No lower state came from starting with parallel spins."]}, "run_times": {"relaxation_and_ground_state": ["The learned potential PET-MAD, first guess at the structure, which DFT may not use (10 atoms): 13 s on 4 vCPUs (AMD EPYC).", "Our DFT code, r²SCAN single point, 2 runs (10 atoms, spin-polarised): 23 s (48 k-points) and 30 s (60 k-points) on 4 vCPUs (AMD EPYC).", "Our DFT code, r²SCAN single point, 8 runs (10 atoms): from 9 s (180 k-points, light settings) to 37 s (480 k-points) on 16 vCPUs, summing to 2.5 min.", "Our DFT code, r²SCAN relaxation, 5 runs (10 atoms): from 12 s (80 k-points, 4 steps) to 57 s (462 k-points, 6 steps) on 16 vCPUs (AMD EPYC), summing to 3.1 min.", "Our DFT code, r²SCAN single point with band energies (10 atoms, 240 k-points, bands at 621 k-points): 39 s on 16 vCPUs (AMD EPYC).", "Our DFT code, r²SCAN single point with density of states (10 atoms, 112 k-points, 896-point k-mesh for the density of states): 25 s on 16 vCPUs (AMD EPYC).", "Our DFT code, r²SCAN+SOC single point with density of states (10 atoms, 112 k-points, 896-point k-mesh for the density of states): 97 s on 16 vCPUs (AMD EPYC).", "Together these used 2.3 vCPU-hours."]}}